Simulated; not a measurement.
{"formula": "NaRu2P2", "space_group": "I4/mmm", "property": "electric field gradients and quadrupole couplings", "method": {"name": "r²SCAN", "program": "dft", "known_error": "In our tests on 74 crystals, 83 quadrupole couplings of various elements lay typically 10% from the measured ones, and within 25% four times in five, though small ones can be far off."}, "notes": ["The gradients are for atoms at rest. Vzz is the tensor's principal value of largest size. A coupling is the size of eQVzz/h, for the isotope's tabulated quadrupole moment Q (Stone, IAEA, INDC(NDS)-0833, 2021)."], "caution": "Some of these results are doubtful; see the notes after them.", "structure": {"cell": {"a": 4.033, "c": 9.509}, "sites": [["Na", "2a", 0, 0, 0], ["Ru", "4d", 0, 0.5, 0.25], ["P", "4e", 0, 0, 0.3691]], "relaxed_in": "r²SCAN", "starting_structure": "a calculated one, made by putting other elements into a structure from the Materials Project or the Crystallography Open Database and relaxing it with the learned potential PET-OMat"}, "values": {"sites": {"Na": {"Vzz_1e21_V_per_m2": -0.79, "asymmetry": 0.0, "Vzz_axis": "along c", "isotope": "23Na", "quadrupole_coupling_size_MHz": 1.98, "highest_NQR_line_MHz": 0.992}, "Ru": {"Vzz_1e21_V_per_m2": 4.33, "asymmetry": 0.0, "isotope": "101Ru", "quadrupole_coupling_size_MHz": 48.1, "highest_NQR_line_MHz": 14.4}, "P": {"Vzz_1e21_V_per_m2": 3.95, "asymmetry": 0.0}}}, "ground_state": {"method": "r²SCAN", "program": "dft", "energy_above_hull_meV_per_atom": 0, "magnetic_order": "none"}, "notes_on_the_results": {"notes": ["At Ru and P, a coarser mesh of k-points may change the gradient by up to a quarter, or by 0.04 × 10²¹ V/m² where it is small."]}, "run_times": {"this_property": ["r²SCAN single point with electric field gradients, 2 runs (5 atoms): 17 s (3,087 k-points) and 31 s (4,800 k-points) on 4 vCPUs (Intel Xeon)."]}}